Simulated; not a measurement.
{"formula": "Sr(BH4)2", "space_group": "Pbcn", "property": "orbital make-up of the electronic states", "method": {"name": "r²SCAN, with Löwdin's projections of the states", "program": "our DFT code", "known_error": "In our tests on 61 crystals, our DFT code and VASP agreed within 0.05 eV on a centre and 1 point on a share nine times in ten, but another choice of orbitals often changes a share by 10 to 60% of itself, and typically moves a centre by 0.1 eV, or by 0.3 for an early metal's d and 0.7 for a metal's p."}, "notes": ["Our DFT code projects the states on free atoms' orbitals, made orthogonal by Löwdin's method, and our own script averages over energy, so counts and shares are approximate.", "A shell's centre is the mean energy of the middle 80% of its filled states, over all its element's atoms, and its marks are the means around their 10% and 90% points. Its count includes its share of the bonds, so a formally empty shell has one too.", "Energies are from the valence-band top, and states are counted down to −12 eV, or −17 for B 2p. A shell may have gaps between its marks, so its centre is a mean and needn't be a level. Weight in a distant band can pull a mark far out, and the centre too.", "The shares of the highest filled and the lowest empty state are means over any states that are degenerate with them. Those within 0.3 eV can differ, since a flatter band nearby can outweigh that state.", "The rest of the states lies in shells that aren't named, such as most elements' outer s, or in no orbital, as between the atoms. Most metals' empty p shells aren't projected on, so their neighbours' counts and shares take in part of that weight.", "The empty d shell of Sr is projected on for the shares, and not for the counts.", "The d shell of Sr is wide enough to take in part of the neighbours' states, so its weight in the filled states can be too high.", "The remaining notes are on the crystal's structure and ground state.", "The gap in r²SCAN is typically 20 to 30% too narrow, by our tests."], "structure": {"cell": {"a": 6.759, "b": 8.523, "c": 7.744}, "sites": [["Sr", "4c", 0, 0.1335, 0.25], ["B", "8d", 0.2105, 0.1529, 0.5765], ["H", "8d", 0.0358, 0.1166, 0.5823], ["H", "8d", 0.2068, 0.3934, 0.2072], ["H", "8d", 0.2079, 0.4044, 0.9513], ["H", "8d", 0.2095, 0.2956, 0.5654]], "relaxed_in": "r²SCAN", "starting_structure": "a calculated one from the Materials Cloud three-dimensional crystals database, as copied in the data set Massive Atomic Diversity"}, "values": {"filled_shells": {"B 2p": {"electrons_per_atom": 2.9, "centre_eV": -1.02, "lower_mark_eV": -1.9, "upper_mark_eV": -0.4}, "H 1s": {"electrons_per_atom": 1.0, "centre_eV": -2.18, "lower_mark_eV": -6.4, "upper_mark_eV": -0.4}}, "shares_within_0.3_eV_of_the_valence_band_top_percent": {"H 1s": 50, "B 2p": 47, "Sr 4d": 2, "the rest": 1}, "shares_within_0.3_eV_of_the_conduction_band_bottom_percent": {"Sr 4d": 71, "B 2p": 16, "H 1s": 6, "the rest": 6}, "shares_of_the_highest_filled_state_percent": {"H 1s": 51, "B 2p": 48, "the rest": 1}, "shares_of_the_lowest_empty_state_percent": {"Sr 4d": 70, "B 2p": 19, "H 1s": 5, "the rest": 6}}, "ground_state": {"method": "r²SCAN", "program": "our DFT code", "energy_above_hull_meV_per_atom": 0, "magnetic_order": "none"}, "run_times": {"this_property": ["Our DFT code, r²SCAN single point with density of states, 2 runs (44 atoms, 48 k-points, 392-point k-mesh for the density of states): 30 to 31 s each on 16 vCPUs (AMD EPYC).", "Of these, the runs added for the analysis of the shells (methods run: r²SCAN) used 8.3 vCPU-minutes.", "Of these, the runs added for the analysis of the band edges (methods run: r²SCAN) used 8.0 vCPU-minutes.", "A calculation may also rest on runs that weren't added for it."]}}